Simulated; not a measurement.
{"formula": "ZnTiO3", "space_group": "R-3", "property": "point defect", "of": {"defect": "F on O's site"}, "method": {"name": "r²SCAN supercell at one k-point, searched from several starting structures in PBEsol, relaxed in VASP, given its energies by single points in our DFT code, corrected for its size, and set against HSE06's band edges, with VASP's changes of energy in a larger supercell of 190 atoms", "program": "VASP 6.6.1 for the supercells' structures, with our DFT code for their energies, our DFT code for the band edges and the permittivity, and pydefect 0.10.1 for the correction", "known_error": "Twenty donors' levels were 0.15 eV from measured ones on average, but the seven deeper than 0.1 eV were 0.4 off and the worst 1.4; formation energies were 0.5 eV off for Schottky and Frenkel pairs, nearly all in halides, and a like calculation of neutral oxygen vacancies was 0.8 eV off; those tests had no larger supercell. All those tests but the oxygen vacancies' had VASP's energies for the supercells, and not our DFT code's. The cells weren't relaxed again in our DFT code, which would usually change the energies only slightly. A capture's relaxation and emission peak are more sensitive to that."}, "notes": ["Charges from +1 to −1 were calculated, in a supercell of 80 atoms whose images lie 10.1 Å apart. There, at one mean-value k-point, away from Γ, VASP relaxed 14 defect structures with PBEsol, and then, with r²SCAN, the best at each charge that the defect held. A relaxation stops, often at its first step in the second functional, once it is predicted to gain under 4 meV more in the first or 8 meV in the second, and that gain is counted. One that runs out of steps may have up to 50 meV left. The size correction (after Kumagai and Oba) uses a static permittivity of 20 to 26 by axis.", "Only the nearest neighbours are listed, so longer bonds may be left out. In such a compound of Ti, HSE06's gap may be too wide as well as too narrow, and the levels' depths err with it. The edges' error also passes into the formation energies of charged states, and of those with a shallow or localised carrier.", "The remaining notes are on the crystal's structure and ground state.", "In a wide-gap oxide of Ti, V, Nb, Ta, Mo or W, the gap in r²SCAN is typically 0 to 15% below the measured edge of absorption, by our tests."], "caution": "Some of these results are doubtful; see the notes after them.", "structure": {"cell": {"a": 5.071, "c": 13.874}, "sites": [["Zn", "6c", 0, 0, 0.1395], ["Ti", "6c", 0, 0, 0.3542], ["O", "18f", 0.0163, 0.3702, 0.9209]], "relaxed_in": "r²SCAN", "starting_structure": "a calculated one from the Materials Project"}, "values": {"host_band_gap_eV": 4.77, "stable_charges": [1, 0], "further_charges_may_be_stable": true, "transition_levels": [{"charges": "+1/0", "above_valence_band_eV": 3.9, "below_conduction_band_eV": 0.87, "kind": "electron localised at the defect"}], "formation_energy_with_fermi_level_at_valence_band_top_eV": {"+1": -3.13, "0": 0.77}, "formation_energy_with_fermi_level_in_mid_gap_eV": -0.75, "growth_for_these_energies": {"favours_the_defect": "most", "chemical_potentials_from_elements_at_0_K_eV": {"F": -3.89, "O": -3.27}, "in_equilibrium_with": ["the phases into which the crystal would decompose, in its place", "elemental Zn", "solid ZnO from the Materials Project", "solid ZnF₂ from the Materials Project"]}, "unpaired_electrons": {"+1": 0, "0": 1}, "capture_of_a_carrier": {"charge_before": 0, "captures": "hole", "zero_phonon_line_eV": 3.9, "relaxation_energy_eV": 0.84, "mean_phonon_energy_meV": 68, "huang_rhys_factor": 12.4, "classical_barrier_to_nonradiative_capture_eV": 2.79, "emission_peak_if_radiative_eV": 3.06, "emission_width_at_300_K_eV": 0.6}}, "ground_state": {"method": "r²SCAN", "program": "our DFT code", "energy_above_hull_meV_per_atom": 9, "magnetic_order": "none"}, "notes_on_the_results": {"notes": ["Aligned by the mean electrostatic potential, HSE06's valence-band top lies 0.78 eV below r²SCAN's, and its conduction-band bottom 0.54 eV above r²SCAN's, whose gap is 3.45 eV with the supercell's settings. Unless it is said below, a deep level stays put while those edges move, so its depth changes by that edge's shift.", "The formation energies and levels are from single points in our DFT code with r²SCAN, at the same k-point, on the structures that VASP relaxed: the perfect cell's and the defect's at charges of +1 and 0, and also as the trapped electron distorts it. The elements' energies are our DFT code's too, as the chemical potentials are. The structures, the spins, the orbitals that decide which states count, the changes in the larger supercell and the relaxation that follows a capture are VASP's. So are r²SCAN's own gap and band edges above, and the energy by which the perfect crystal traps a carrier, which therefore compares only roughly with the energies here.", "With r²SCAN, VASP also relaxed the states that are stable or nearly so in a larger supercell, of 190 atoms whose images lie 13.6 Å apart, and corrected them likewise. That changed their energies by +0.02 eV at +1 and +0.03 eV at 0 with the electron trapped. The results include those changes, while the structures, the relaxation that follows a capture and any other state's energy are the first cell's. Counting from the valence-band top, the first cell alone gave (+1/0) at 3.89 eV.", "At the level (+1/0) the electron is localised on a single Ti (one with 1 F and 5 O neighbours). Its energy is taken from the orbital that it fills, in the distorted cell with that orbital empty, since r²SCAN would spread it out, and moves with the conduction-band bottom from r²SCAN to HSE06. It isn't known whether the defect can turn negative, since no starting structure put a second electron into the first one's distortion.", "At a charge of +1, it has 2 Ti at 2.06 to 2.23 Å and 2 Zn at 2.13 to 2.39 Å, where O had 2 Ti at 1.87 to 2.09 Å and 2 Zn at 2.02 to 2.23 Å. At a charge of 0 the defect has the localised electron. 64% of its orbital is on one Ti, with 19% on another Ti nearby. The first Ti's 5 bonds to O, of 1.86 to 2.06 Å, lengthen by between 0.01 and 0.09 Å, and its bond to F, of 2.06 Å, lengthens by 0.03 Å.", "These energies put the crystal 9 meV per atom above its competing phases of other formulas, which is within the functional's error, so it is taken as level with them, which narrows the chemical potentials' range or fixes them.", "At a charge of 0 the defect can capture a hole from the valence-band top, which frees 3.90 eV. The atoms then move, by 1.6 amu^½ Å in mass-weighted distance, and give 0.84 eV to phonons, so the emission peaks at 3.06 eV. Of that relaxation, 0.30 eV is the correction for the cell's size, mostly for the ions' polarisation beyond it. The motion and its forces are only those within the cell. By the forces that set off that motion, the phonons' mean energy is 68 meV, and so the Huang–Rhys factor is 12. That makes the band 0.56 eV wide at half its height in the cold, and 0.60 eV at 300 K. The two states' parabolas cross 2.8 eV up, which is the classical barrier to capture without light. Any error in HSE06's gap passes into these energies. Stiff modes rule the phonons' mean energy, so the Huang–Rhys factor is a lower bound. The hole is taken from its band's edge, though by this method it first traps itself in this crystal, by perhaps 0.26 eV, which would lower the zero-phonon line by as much. In our tests in GaN, this method's emission peaks were 0.15 to 0.9 eV too low.", "At a charge of −1 the extra electrons spread widely from each of the search's usual starting structures that settled in PBEsol, whose conduction band lies too low. A DX centre isn't ruled out.", "By this method an electron also traps itself in the perfect crystal, by 0.50 eV, so no more than the rest of its depth binds it to the defect.", "F₂ and O₂ are taken as no richer than at 1000 K and 1 bar, and all else is at 0 K. With the Fermi level less than 3.13 eV above the valence-band top its energy is below zero, so it would form until it had pushed the Fermi level back.", "The remaining notes are on the crystal's structure and ground state.", "Only estimates put some other structures of this formula higher, so one may still be lower. They rest partly on a stored DFT result in our DFT code's r²SCAN, and partly on structures that a learned potential relaxed, and DFT didn't."]}, "run_times": {"this_property": ["Our DFT code, r²SCAN single point, 5 runs: from 4 s (10 atoms, 98 k-points) to 3.1 min (80 atoms, 1 k-point, spin-polarised) on 4 vCPUs, summing to 6.0 min.", "Our DFT code, HSE06 single point with band energies (10 atoms, 4×4×4 k-mesh, bands at 4 k-points): 33 s on 16 vCPUs (AMD EPYC).", "Our DFT code, r²SCAN single point with band energies (10 atoms, 6×6×6 k-mesh, bands at 4 k-points): 7 s on 4 vCPUs (AMD EPYC).", "Our DFT code, r²SCAN DFPT Γ-point phonons, permittivity and Born charges with their ground state (10 atoms, 98 k-points, further k-points of its own for the field's response): 13 s on 16 vCPUs (AMD EPYC).", "pydefect, finite-size charge corrections, 22 runs: 2 to 5 s each on 4 vCPUs, summing to 60 s.", "Our DFT code, r²SCAN single point with band energies (10 atoms, 6×6×6 k-mesh, bands at 18 k-points): 17 s on 4 vCPUs (Intel Xeon).", "Its runs, timed or not, include those on the perfect crystal, and any on an element, but not those behind its hull of competing phases."]}}